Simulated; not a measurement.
{"formula": "Ti2NiP5", "space_group": "Pnma", "property": "Bader charges", "method": {"name": "r²SCAN, with Bader's analysis of the density", "program": "our DFT code", "known_error": "In our tests on over 100 crystals, our DFT code's and VASP's mean charges of an element differed by 0.01 e in the median, and by about 0.3 e at most, in perchlorates, where our DFT code's match a calculation with all the electrons."}, "notes": ["Sites are numbered by element in the order of the structure's list, and are given only where an element's atoms differ by 0.05 e or more.", "A Bader charge is not an oxidation state: in a salt it's usually smaller, and in an alloy it also counts how the atoms share the space.", "Our own script averages the atoms' charges, and gives any maximum of the density on a bond between two like atoms of a non-metal or metalloid to those atoms.", "Electrons between the atoms, as in an electride, count as an atom's unless the density has a maximum there."], "structure": {"cell": {"a": 11.128, "b": 3.323, "c": 12.413}, "sites": [["Ti", "4c", 0.0964, 0.25, 0.234], ["Ti", "4c", 0.344, 0.25, 0.401], ["Ni", "4c", 0.3451, 0.25, 0.1709], ["P", "4c", 0.0666, 0.25, 0.0353], ["P", "4c", 0.0736, 0.25, 0.769], ["P", "4c", 0.2829, 0.25, 0.6131], ["P", "4c", 0.3241, 0.25, 0.8742], ["P", "4c", 0.4375, 0.25, 0.018]], "relaxed_in": "r²SCAN", "starting_structure": "a calculated one from the Materials Project"}, "values": {"mean_charges_e": {"Ti": 1.51, "Ni": 0.01, "P": -0.61}, "charges_of_unlike_sites_e": {"P1": -0.59, "P2": -0.98, "P3": -0.61, "P4": -0.84, "P5": -0.02}, "mean_basin_volumes_Å3": {"Ti": 9.3, "Ni": 11.5, "P": 16.9}}, "ground_state": {"method": "r²SCAN", "program": "our DFT code", "energy_above_hull_meV_per_atom": 0, "magnetic_order": "none"}, "run_times": {"this_property": ["Our DFT code, r²SCAN single point with Bader charges (32 atoms, 198 k-points): 34 s on 16 vCPUs (AMD EPYC)."]}}